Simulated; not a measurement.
{"formula": "Zr3TiAl8", "space_group": "R3m", "property": "electric field gradients and quadrupole couplings", "method": {"name": "r²SCAN", "program": "dft", "known_error": "In our tests on 74 crystals, 83 quadrupole couplings of various elements lay typically 10% from the measured ones, and within 25% four times in five, though small ones can be far off."}, "notes": ["The gradients are for atoms at rest. Vzz is the tensor's principal value of largest size. A coupling is the size of eQVzz/h, for the isotope's tabulated quadrupole moment Q (Stone, IAEA, INDC(NDS)-0833, 2021). A site's number counts its element's sites in the structure's order."], "caution": "Some of these results are doubtful; see the notes after them.", "structure": {"cell": {"a": 5.263, "c": 25.773}, "sites": [["Zr", "3a", 0, 0, 0], ["Zr", "3a", 0, 0, 0.1262], ["Zr", "3a", 0, 0, 0.5021], ["Ti", "3a", 0, 0, 0.6257], ["Al", "3a", 0, 0, 0.3132], ["Al", "3a", 0, 0, 0.8136], ["Al", "9b", 0.1665, 0.8335, 0.8974], ["Al", "9b", 0.167, 0.833, 0.3961]], "relaxed_in": "r²SCAN", "starting_structure": "a calculated one from the Alexandria database"}, "values": {"sites": {"Zr1": {"Vzz_1e21_V_per_m2": -0.55, "asymmetry": 0.0, "isotope": "91Zr", "quadrupole_coupling_size_MHz": 2.36, "highest_NQR_line_MHz": 0.707}, "Zr2": {"Vzz_1e21_V_per_m2": 0.1, "asymmetry": 0.0, "isotope": "91Zr", "quadrupole_coupling_size_MHz": 0.436, "highest_NQR_line_MHz": 0.131}, "Zr3": {"Vzz_1e21_V_per_m2": 0.55, "asymmetry": 0.0, "isotope": "91Zr", "quadrupole_coupling_size_MHz": 2.34, "highest_NQR_line_MHz": 0.703}, "Ti": {"Vzz_1e21_V_per_m2": -0.22, "asymmetry": 0.0, "isotope": "49Ti", "quadrupole_coupling_size_MHz": 1.33, "highest_NQR_line_MHz": 0.285}, "Al1": {"Vzz_1e21_V_per_m2": 0.28, "asymmetry": 0.0, "Vzz_axis": "along c", "isotope": "27Al", "quadrupole_coupling_size_MHz": 0.981, "highest_NQR_line_MHz": 0.294}, "Al2": {"Vzz_1e21_V_per_m2": 0.83, "asymmetry": 0.0, "Vzz_axis": "along c", "isotope": "27Al", "quadrupole_coupling_size_MHz": 2.95, "highest_NQR_line_MHz": 0.885}, "Al3": {"Vzz_1e21_V_per_m2": 0.55, "asymmetry": 0.79, "Vzz_axis": "at 33° to its shortest bond (to Al)", "isotope": "27Al", "quadrupole_coupling_size_MHz": 1.94, "highest_NQR_line_MHz": 0.532}, "Al4": {"Vzz_1e21_V_per_m2": 0.57, "asymmetry": 0.78, "Vzz_axis": "at 34° to its shortest bond (to Al)", "isotope": "27Al", "quadrupole_coupling_size_MHz": 2.04, "highest_NQR_line_MHz": 0.559}}}, "ground_state": {"method": "r²SCAN", "program": "dft", "energy_above_hull_meV_per_atom": 28, "magnetic_order": "none"}, "notes_on_the_results": {"notes": ["By Löwdin's projections, Al2's p orbital along the axis of Vzz holds 0.68 electrons, and the two across it 0.84 each on average; Al3's p orbital along the axis of Vzz holds 0.69 electrons, and the two across it 0.85 each on average; Al4's p orbital along the axis of Vzz holds 0.69 electrons, and the two across it 0.84 each on average. These counts move charge from anions to cations, so they compare only between sites with like neighbours, and to about 0.03 electron. In our tests an imbalance of under 0.2 electron followed the gradient poorly.", "At Zr1, Zr2, Zr3 and Ti, a coarser mesh of k-points may change the gradient by up to a quarter, or by 0.04 × 10²¹ V/m² where it is small."]}, "run_times": {"this_property": ["r²SCAN single point with electric field gradients (12 atoms, 864 k-points): 16 s on 16 vCPUs (AMD EPYC).", "r²SCAN single point with electric field gradients (12 atoms, 500 k-points): 19 s on 4 vCPUs (AMD EPYC).", "r²SCAN single point (12 atoms, 500 k-points): 27 s on 4 vCPUs (AMD EPYC).", "Together these used 7.3 vCPU-minutes."]}}